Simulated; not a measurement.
{"formula": "LuPu2O4", "space_group": "Fd-3m", "property": "magnetic ground state among collinear orders", "method": {"name": "r²SCAN+U (U = 1 eV on Pu)", "program": "dft", "known_error": "Our tests don't give its error for the magnetic order of a compound of Np or Pu, and it can choose the wrong order, or give one to a crystal that really has none."}, "notes": ["The moments are spins alone, and a site's is that within a sphere whose radius is about 0.4 of its atom's shortest bond.", "The values with spin–orbit coupling rest on a further run, with no atom moved and the spins started along c. All the others leave it out. A small change in an actinide's spin doesn't show that the coupling matters little.", "The polarisation is averaged over about 0.1 eV.", "The moments on plutonium are the spins alone, without the orbital moment, which opposes the spin and is usually as large or larger. The real moments on plutonium, and their order, may be quite different, and in many such metals they vanish. With five 5f electrons plutonium's real moment is about 1 μB at most, and with six it is zero, so a larger spin here doesn't mean a larger real moment."], "caution": "Some of these results are doubtful; see the notes after them.", "values": {"magnetic_order": "ferromagnetic", "kind_of_order_is_decided_in_this_method": true, "net_moment_μB_per_formula_unit": 11.0, "magnetisation_T": 1.1, "site_moments_μB": {"Pu": [4.73, 4.64], "O": -0.03}, "spin_polarisation_at_fermi_level_percent": 100, "whole_band_gap_of_the_insulating_spin_eV": 4.4, "with_spin_orbit": {"sizes_of_spin_moments_μB": {"Pu": 4.51}, "net_spin_moment_μB_per_formula_unit": 10.71}, "without_it_on_the_same_k_points": {"sizes_of_spin_moments_μB": {"Pu": 4.69}, "net_spin_moment_μB_per_formula_unit": 11.0}, "list_of_orders": [{"order": "parallel spins", "energy_meV_per_magnetic_atom": 0}, {"order": "spins opposed in none of the Pu–Pu pairs at 3.41 Å, half at 3.46 Å and all at 3.50 Å", "energy_meV_per_magnetic_atom": 51}, {"order": "spins opposed in none of the Pu–Pu pairs at 3.41 Å, half at 3.46 Å and none at 3.50 Å", "energy_meV_per_magnetic_atom": 60}, {"order": "spins opposed in half of the Pu–Pu pairs at 3.41 Å, 1/4 at 3.46 Å and half at 3.50 Å", "energy_meV_per_magnetic_atom": 97}, {"order": "spins opposed in all of the Pu–Pu pairs at 3.41 Å, half at 3.46 Å and none at 3.50 Å", "energy_meV_per_magnetic_atom": 100}]}, "structure": {"origin_choice": 2, "cell": {"a": 9.782}, "sites": [["Lu", "8a", 0.125, 0.125, 0.125], ["Pu", "16d", 0.5, 0.5, 0.5], ["O", "32e", 0.2495, 0.2495, 0.2495]], "relaxed_in": "r²SCAN+U (U = 1 eV on Pu)", "starting_structure": "a calculated one from the Open Quantum Materials Database"}, "ground_state": {"method": "r²SCAN+U", "program": "dft", "energy_above_hull_meV_per_atom": 204}, "notes_on_the_results": {"notes": ["By their coarse meshes of k-points, the list's energies can be several meV off.", "The lowest calculated mixture of competing phases rests on the fitted energy of Pu, with which that metal's compounds can be off by 1 eV for each of its atoms. Alloys and other metal-rich compounds of Pu are left out in r²SCAN+U, and one of them might lower the mixture.", "This is the lowest state found from 11 collinear starts. The list's distances and energies, per Pu, are from rougher runs with fewer k-points, on the structure relaxed from parallel spins. With the two compared states relaxed and with the full k-points, the best other state lies 18.3 meV per Pu higher. The list leaves out further states, from +60 up.", "The best other state, which lay at +51 meV per Pu in the rougher runs, has relaxed into a structure that differs from the ground state's by a strain of up to 2.8% and shifts of up to 0.05 Å. A start with parallel spins that is relaxed from there reaches no clearly lower form.", "An order of the f orbitals strains the crystal by up to 1.3% and shifts atoms by up to 0.03 Å, which is averaged out in the structure that is given. Before that averaging, half of Pu has 6 O (2 at 2.46 and 4 at 2.47 Å) and half has 6 O (4 at 2.43 and 2 at 2.45 Å).", "The electrons with a U may settle in several states, and this is the lowest that a search found in this cell. The orbitals with a U have less symmetry than the starting structure, and the atoms were free to follow. An order of f orbitals can distort a crystal far more here than it really does.", "It is a half-metal, with its gap in the minority spin.", "The crystal comes out as a metal with its U, which suits insulators: a U favours moments, and an order of charges or orbitals that would open a gap can be missed.", "Spin–orbit coupling takes the ground state's density of states at the Fermi level from 0.05 to 0.09 per eV per atom."]}}